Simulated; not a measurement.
{"formula": "Cu3Ag", "space_group": "P2_1/m", "property": "orbital make-up of the electronic states", "method": {"name": "r²SCAN, with Löwdin's projections of the states", "program": "our DFT code", "known_error": "In our tests on 61 crystals, our DFT code and VASP agreed within 0.05 eV on a centre and 1 point on a share nine times in ten, but another choice of orbitals often changes a share by 10 to 60% of itself, and typically moves a centre by 0.1 eV, or by 0.3 for an early metal's d and 0.7 for a metal's p."}, "notes": ["Our DFT code projects the states on free atoms' orbitals, made orthogonal by Löwdin's method, and our own script averages over energy, so counts and shares are approximate.", "A shell's centre is the mean energy of the middle 80% of its filled states, over all its element's atoms, and its marks are the means around their 10% and 90% points. Its count includes its share of the bonds, so a formally empty shell has one too.", "Energies are from the Fermi level, and states are counted down to −12 eV. A shell may have gaps between its marks, so its centre is a mean and needn't be a level. Weight in a distant band can pull a mark far out, and the centre too.", "Densities of states are of both spins, and are converged to about 5%, except beside narrow peaks and in dips. Those at the Fermi level are averaged over about 0.1 eV, so beside a steep edge they take in its tail."], "caution": "Some of these results are doubtful; see the notes after them.", "structure": {"cell": {"a": 5.312, "b": 3.688, "c": 5.911, "beta": 116.43}, "sites": [["Cu", "2e", 0.0647, 0.25, 0.3915], ["Cu", "2e", 0.3103, 0.25, 0.8665], ["Cu", "2e", 0.5766, 0.25, 0.3727], ["Ag", "2e", 0.7992, 0.25, 0.8645]], "relaxed_in": "r²SCAN", "starting_structure": "a calculated one from the Open Quantum Materials Database"}, "values": {"filled_shells": {"Cu 3d": {"electrons_per_atom": 9.8, "centre_eV": -2.79, "lower_mark_eV": -4.3, "upper_mark_eV": -1.8}, "Ag 4d": {"electrons_per_atom": 9.8, "centre_eV": -5.33, "lower_mark_eV": -6.4, "upper_mark_eV": -3.0}}, "states_at_the_fermi_level_per_eV_per_atom": 0.28, "mean_states_per_eV_per_atom_in_ranges_from_the_fermi_level": {"−1.5 to 0 eV": 0.32, "−0.3 to 0 eV": 0.28, "0 to 0.3 eV": 0.27, "0 to 1.5 eV": 0.26}, "shares_at_the_fermi_level_percent": {"Cu 3d": 25, "Ag 4d": 4, "the rest": 70}, "states_at_the_fermi_level_per_eV_per_atom_of_its_element": {"Cu 3d": 0.096, "Ag 4d": 0.049}}, "ground_state": {"method": "r²SCAN", "program": "our DFT code", "energy_above_hull_meV_per_atom": 93, "magnetic_order": "none"}, "notes_on_the_results": {"notes": ["Within 1.5 eV of the Fermi level the density of states, per eV and atom and averaged over about 0.1 eV, is highest (0.45) at the lower end of that range. Within 1.5 eV of the Fermi level it is lowest (0.24) at +0.95 eV.", "The rest of the states lies in shells that aren't named, such as most elements' outer s, or in no orbital, as between the atoms. At the Fermi level it is so large that the named shells are a poor description. Most metals' empty p shells aren't projected on, so their neighbours' counts and shares take in part of that weight.", "The remaining notes are on the crystal's structure and ground state.", "Another structure of this formula, one from OQMD in space group P4/nmm, lies 36 meV per atom below the crystal."]}, "run_times": {"this_property": ["Our DFT code, r²SCAN single point with density of states (8 atoms, 560 k-points, 3,276-point k-mesh for the density of states): 35 s on 16 vCPUs (AMD EPYC)."]}}